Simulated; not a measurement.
{"material": "amorphous Al₃₈Nb₃₀Mg₁₈Hf₁₄ oxide", "nominal_atomic_percent": {"Al": 13.67, "Hf": 5.04, "Mg": 6.47, "Nb": 10.79, "O": 64.03}, "how_its_cells_were_made": "The learned potential PET-MAD-S 1.6 cooled 6 melts of about 98 atoms (starting temperature 3500 to 4000 K) at 77 to 88 K/ps, with its pressure corrected to DFT's, to 45% of their starting temperature, and then to 300 K in a few ps. VASP, in r²SCAN+rVV10 without spin, then relaxed each glass's atoms and volume at 0 K. Springs kept the hot anions from pairing. So fast a quench leaves more disorder than a real glass has, and the composition may really crystallise or unmix.", "cell": "Number 3 of 6. One cell's values scatter about the glass's.", "atoms_in_the_cell": {"Al": 13, "Hf": 5, "Mg": 6, "Nb": 11, "O": 63}, "structure": {"method": "A learned potential's quench, last relaxed in r²SCAN+rVV10 by our DFT code.", "cubic_cell_side_angstrom": 10.843, "positions_angstrom": {"Al": [[2.55, 3.3, 3.86], [8.88, 2.71, 4.35], [1.57, 7.53, 9.01], [3.21, 0.75, 5.81], [0.67, 10.38, 7.78], [3.81, 7.77, 10.36], [2.84, 4.79, 9.5], [5.5, 0.93, 4.56], [3.19, 10.32, 8.65], [3.69, 5.64, 1.69], [5.72, 0.23, 7.2], [3.66, 9.52, 3.41], [0.08, 4.88, 5.35]], "Hf": [[6.03, 7.05, 2.4], [5.26, 3.16, 7.66], [4.8, 6.1, 5.44], [1.97, 6.78, 4.05], [6.98, 10.13, 2.18]], "Mg": [[10.36, 4.75, 8.58], [7.81, 4.57, 5.87], [8.83, 4.65, 2.53], [8.51, 1.8, 7.65], [1.56, 0.98, 0.03], [3.32, 8.45, 6.44]], "Nb": [[9.65, 1.33, 1.16], [1.01, 8.9, 1.42], [0.51, 1.95, 6.19], [6.47, 8.9, 9.77], [9.95, 7.34, 6.89], [8.67, 7.06, 0.36], [6.87, 8.59, 5.22], [5.95, 3.3, 2.38], [4.79, 0.91, 10.69], [1.14, 4.23, 1.01], [7.8, 3.65, 10.16]], "O": [[1.61, 0.24, 6.41], [8.21, 8.16, 9.64], [3.31, 0.91, 0.81], [2.7, 9.46, 1.97], [1.76, 3.03, 2.34], [4.33, 3.21, 3.46], [8.78, 10.59, 1.73], [0.66, 8.04, 3.0], [4.16, 9.54, 9.93], [10.4, 1.74, 4.71], [9.48, 4.45, 4.44], [1.9, 8.17, 10.65], [8.19, 2.61, 5.93], [3.02, 6.54, 9.21], [2.78, 8.59, 4.57], [10.42, 9.07, 7.41], [3.55, 3.81, 8.27], [4.32, 7.19, 1.1], [5.44, 5.08, 1.92], [1.97, 5.83, 2.11], [6.38, 10.53, 5.55], [6.99, 8.29, 1.0], [4.01, 6.25, 3.55], [9.24, 2.4, 2.6], [0.2, 6.7, 5.44], [0.26, 2.37, 0.4], [10.26, 7.83, 0.61], [6.31, 1.08, 3.02], [0.29, 3.78, 6.75], [2.98, 6.48, 5.99], [2.32, 2.25, 5.28], [8.68, 5.46, 10.17], [8.2, 8.1, 6.34], [6.25, 3.96, 9.24], [4.2, 1.15, 8.93], [9.08, 5.65, 7.01], [7.8, 8.99, 3.66], [5.24, 7.94, 6.13], [4.0, 10.37, 7.01], [3.9, 0.22, 4.24], [1.62, 0.18, 9.13], [5.48, 7.41, 9.6], [7.21, 3.58, 3.73], [6.24, 10.51, 0.26], [9.04, 3.32, 8.8], [1.6, 4.71, 4.47], [5.34, 8.97, 3.11], [3.22, 4.52, 0.37], [10.36, 0.98, 7.51], [0.34, 10.66, 1.04], [4.86, 1.7, 6.08], [5.83, 4.61, 6.37], [1.1, 4.51, 9.85], [6.44, 9.78, 8.17], [5.61, 2.39, 0.65], [6.6, 1.57, 7.99], [2.13, 8.87, 7.99], [6.55, 6.72, 4.38], [7.58, 3.88, 1.2], [8.39, 1.76, 10.72], [7.97, 6.36, 2.02], [10.39, 4.96, 1.43], [0.16, 6.7, 8.41]]}}, "density": {"method": "The volume that VASP's r²SCAN+rVV10 gave after the learned potential's quench.", "known_error": "It was 4% from the measured density (root mean square) in 45 oxide glasses and dense films.", "g_per_cm3": 4.45}, "thermal_conductivity": {"method": "Calculated by the harmonic theory of Allen and Feldman, in r²SCAN+rVV10 without spin, by our plane-wave PAW DFT code. That relaxed the cell's atoms again at its volume, to 0.003 eV/Å, and found its force constants by perturbation theory, at 500 eV and Γ. They were interpolated to 4×4×4 wavevectors, with the long-ranged forces of the Born charges. A mode's diffusivity sums its couplings to the others by the heat flux, and we gave that sum's delta function a Gaussian's standard deviation of 1.3 meV, which is four spacings of the lower half of the modes. The modes have Bose–Einstein statistics, and the structure is frozen at every temperature. Anharmonicity, the long free paths of sound waves, any electrons' heat and a film's interfaces are left out.", "known_error": "It usually reads low, and it failed its check on films. For about 55 bulk oxide glasses at room temperature, it gave a median 0.8 of the measured value, and 0.65 to 1.1 for eight in ten. About a quarter of those were measured as diffusivities, which we multiplied by our own heat capacities. For 19 oxide and nitride films the median was 0.8 too, but that range was 0.5 to 1.6, and it predicted the changes between one laboratory's films no better than assuming none. In–Zn and In–Ga–Zn oxides read 0.45 to 0.75, and no oxide of Hf or Zr could be checked. Other temperatures are nearly unchecked, and the cold values can be much lower still, as Si₃N₄'s was at 100 K.", "at_300_k_w_per_m_k": 0.838, "along_x_y_and_z_at_300_k_w_per_m_k": [0.872, 0.802, 0.84], "by_temperature_w_per_m_k": {"100 K": 0.404, "150 K": 0.566, "200 K": 0.685, "250 K": 0.773, "300 K": 0.838, "400 K": 0.923, "500 K": 0.973, "600 K": 1.0}}, "dielectric_response": {"method": "Perturbation theory in r²SCAN+rVV10 by our DFT code, on a shifted 2×2×2 mesh, with the ions' part from the harmonic modes at Γ. One soft mode can dominate that part in a cell.", "known_error": "These weren't themselves checked against measurements. In 356 oxide cells both constants were a median 2% above those of a method in VASP, whose static constant erred by about 25% against measured oxides. That one was 1.6 to 1.8 times too high for five of nine films with much La or Zr, and only 0.4 to 0.6 of the four highest measured constants, those of Nb₂O₅, SrTa₂O₆, LaLuO₃ and a bismuth borate.", "electronic_dielectric_constant": 3.52, "static_dielectric_constant": 12.1, "mean_born_charges_e": {"Al": 2.96, "Hf": 4.71, "Mg": 2.18, "Nb": 5.24, "O": -2.11}}, "run_times": ["r²SCAN+rVV10 relaxation, perturbation theory with a field and Allen–Feldman sums in our DFT code (98 atoms): 485 s on 16 vCPUs (AMD EPYC)."]}